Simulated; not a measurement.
{"formula": "BaC2O4·H2O", "space_group": "C2/m", "property": "relaxed structure and formation energy", "method": {"name": "r²SCAN", "program": "dft", "known_error": "On oxides and halides in our tests, it missed measured formation enthalpies by 0.07 eV per atom and volumes by 1% on average. Its competing phases and elements may have used any of our builds. Put on one zero, their energies agreed within 0.13 meV per atom in nine of ten, but about one magnetic run in fifty ended in another state."}, "notes": ["A learned potential took the relaxation's first steps, and DFT finished it. No distortion of lower symmetry was looked for, except any that an order of spins or orbitals brings, so the crystal may be unstable against one.", "The hull is built from a list of measured and predicted phases of these elements, in the same method. Most of those were relaxed by a learned potential and then loosely by DFT, which in a few left the potential's cell as it was.", "The formation energy leaves out zero-point energy, which matters with so much hydrogen.", "A label such as O1 counts that element's sites, in the structure's order.", "The formation energy is relative to bcc Ba, H₂ molecules, graphite and O₂ molecules.", "Our list of phases has no other structure of this formula, so none was compared.", "The gap in r²SCAN is typically 20 to 30% too narrow, by our tests."], "structure": {"cell": {"a": 10.147, "b": 7.929, "c": 6.897, "beta": 122.48}, "sites": [["Ba", "4i", 0.2172, 0, 0.3179], ["H", "8j", 0.0462, 0.3975, 0.828], ["C", "8j", 0.1385, 0.0989, 0.7619], ["O", "4i", 0.475, 0, 0.263], ["O", "8j", 0.0879, 0.1676, 0.8742], ["O", "8j", 0.1857, 0.1708, 0.6487]], "relaxed_in": "r²SCAN", "before_relaxation": {"source": "a measured one, of the deuterated compound, from the Crystallography Open Database", "space_group": "C2/m", "cell": {"a": 10.065, "b": 7.935, "c": 6.85, "beta": 122.35}, "sites": [["Ba", "4i", 0.2183, 0, 0.3167], ["H", "8j", 0.0361, 0.4062, 0.8211], ["C", "8j", 0.1388, 0.1013, 0.761], ["O", "4i", 0.4756, 0, 0.2674], ["O", "8j", 0.086, 0.1674, 0.8719], ["O", "8j", 0.1886, 0.1705, 0.6516]]}}, "values": {"formation_energy_eV_per_atom": -1.697, "energy_above_hull_meV_per_atom": 46, "cohesive_energy_eV_per_atom": 5.31, "band_gap_eV": 3.58, "gap_is_direct": false, "least_direct_gap_eV": 3.75, "density_g_per_cm3": 3.45, "volume_Å3_per_atom": 11.7, "magnetic_order": "none", "dimensions_of_bonding": 3, "is_polar": false, "nearest_neighbours_Å": {"H–O": 0.98, "C–O": 1.25, "Ba–O": 2.76}, "neighbours": {"Ba": "10 O at 2.76 to 2.95 Å", "H": "1 O at 0.98 Å, facing 1 O at 1.86 Å (O–H···O 151°)", "C": "2 O at 1.25 and 1.26 Å (127° apart) and 1 C at 1.57 Å", "O1": "2 H at 0.98 Å (113° apart) and 2 Ba at 2.84 and 2.90 Å (Ba–O–Ba 116°)", "O2": "1 C at 1.26 Å and 2 Ba at 2.92 and 2.95 Å", "O3": "1 C at 1.25 Å and 2 Ba at 2.76 and 2.82 Å"}, "lowest_mixture_of_other_formulas": [{"formula": "BaCO3", "space_group": "Pnma", "share_of_atoms": 0.5, "formation_energy_eV_per_atom": -2.45, "structure_is_from": "the Materials Project"}, {"formula": "H2O", "space_group": "Cmc2_1", "share_of_atoms": 0.3, "formation_energy_eV_per_atom": -1.045, "structure_is_from": "the Materials Project"}, {"formula": "CO2", "space_group": "Pa-3", "share_of_atoms": 0.15, "formation_energy_eV_per_atom": -1.365, "structure_is_from": "the Materials Project"}, {"formula": "C", "share_of_atoms": 0.05}], "energy_above_that_mixture_meV_per_atom": 46}, "measured": ["Measured at 293 K: a = 10.065 Å, b = 7.935 Å, c = 6.850 Å and β = 122.35° (Acta Chemica Scandinavica, 1992; COD 1559127). That crystal had deuterium in place of hydrogen. The relaxed volume is 1.3% larger. In the measured cell, the relaxed fractional coordinates put every atom but H within 0.03 Å of its measured place, and every H within 0.11 Å.", "Measured: volume 11.55 Å³/atom (293 K, diffraction)."], "notes_on_the_results": {"notes": ["Through its 10 O, Ba shares a face with 1 Ba, and edges with 3 Ba. That count leaves out C.", "The relaxed crystal is itself among the listed phases, one from the Materials Project, and the Materials Project or the COD lists a sample in its space group.", "No moments survive from a start with parallel spins.", "The band gap is indirect, from the zone-boundary point k = (0.5, 0.5, −0.5) to the zone-boundary point k = (1, 0, −0.5). The least direct gap lies at a point near k = (1, 0.19, −0.5). Here k is in the reciprocal axes of the conventional cell."]}, "run_times": {"relaxation_and_ground_state": ["r²SCAN single point, 2 runs (20 atoms): 16 s (180 k-points) and 31 s (48 k-points, spin-polarised) on 4 vCPUs (AMD EPYC).", "r²SCAN relaxation (20 atoms, 48 k-points, 6 steps): 7 s on 16 vCPUs (Intel Xeon).", "r²SCAN single point with band energies (20 atoms, 48 k-points, bands at 107 k-points): 9 s on 16 vCPUs (Intel Xeon 6975P-C).", "r²SCAN single point with band energies, 2 runs (20 atoms, 48 k-points): 12 s (bands at 15 k-points) and 20 s (bands at 60 k-points) on 4 vCPUs (Intel Xeon).", "Together these used 9.5 vCPU-minutes."]}}